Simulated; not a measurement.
{"formula": "Co2O3", "space_group": "R-3", "property": "spin–orbit splittings at the band edges", "method": {"name": "r²SCAN with spin–orbit coupling", "program": "dft", "known_error": "In our tests on 11 semiconductors with no atom heavier than tellurium, r²SCAN's split-off energies were typically 5% under the measured ones (in Carrier and Wei, arXiv:cond-mat/0403409), while its gaps are usually too narrow, and its spin splittings have had only one test against measurement (Sakano et al., arXiv:1205.3005)."}, "notes": ["The bands, and so the gap, were made self-consistent with spin–orbit coupling, with no atom moved.", "The crystal has an inversion, which with time reversal keeps every level twofold, so no band's spins are split.", "The remaining notes are on the crystal's structure and ground state.", "In a compound of low-spin Fe, Co or Ni without moments, the gap in r²SCAN+U can be too wide as well as too narrow."], "caution": "The crystal's structure or ground state is in some doubt; see the notes after the results.", "structure": {"cell": {"a": 4.818, "c": 13.514}, "sites": [["Co", "3a", 0, 0, 0], ["Co", "3b", 0, 0, 0.5], ["Co", "6c", 0, 0, 0.1816], ["O", "18f", 0.0226, 0.371, 0.7597]], "relaxed_in": "r²SCAN+U (U = 2.3 eV on Co)", "starting_structure": "a calculated one from the Open Quantum Materials Database"}, "values": {"r²SCAN_gap_without_the_coupling_eV": 0.83, "r²SCAN_gap_with_the_coupling_eV": 0.83, "valence_top_at": "Γ", "conduction_bottom_at": "Γ", "valence_spin_splitting_meV": 0, "valence_spin_splitting_coefficient_α_eV_Å": 0, "conduction_spin_splitting_meV": 0, "conduction_spin_splitting_coefficient_α_eV_Å": 0}, "measured": ["Measured on Co2O3 (phase not stated): band gap 1.8 eV (approximate value)."], "ground_state": {"method": "r²SCAN+U", "program": "dft", "energy_above_hull_meV_per_atom": 114, "magnetic_order": "none"}, "notes_on_the_results": {"notes": ["Without the coupling, neither edge is a threefold level that lies clear of the other bands, so no split-off energy is given.", "The remaining notes are on the crystal's structure and ground state.", "Another structure of this formula, one built by analogy with a form of Fe₂O₃, in space group R-3c, lies 70 meV per atom below the crystal."]}, "run_times": {"this_property": ["r²SCAN single point, 2 runs (10 atoms): 4 s (100 k-points) and 10 s (432 k-points) on 4 vCPUs (Intel Xeon).", "r²SCAN single point with band energies (10 atoms, 320 k-points, bands at 246 k-points): 8 s on 16 vCPUs (Intel Xeon).", "r²SCAN single point with band energies (10 atoms, 320 k-points, bands at 3 k-points): 7 s on 4 vCPUs (Intel Xeon).", "r²SCAN+SOC single point with band energies (10 atoms, 196 k-points, with a search for the band edges over many further k-points): 7 s on 16 vCPUs (AMD EPYC).", "Together these used 5.4 vCPU-minutes."]}}